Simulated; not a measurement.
{"formula": "ZrTi5", "space_group": "P-62m", "property": "electric field gradients and quadrupole couplings", "method": {"name": "r²SCAN", "program": "dft", "known_error": "In our tests on 74 crystals, 83 quadrupole couplings of various elements lay typically 10% from the measured ones, and within 25% four times in five, though small ones can be far off."}, "notes": ["The gradients are for atoms at rest. Vzz is the tensor's principal value of largest size. A coupling is the size of eQVzz/h, for the isotope's tabulated quadrupole moment Q (Stone, IAEA, INDC(NDS)-0833, 2021). A site's number counts its element's sites in the structure's order."], "caution": "Some of these results are doubtful; see the notes after them.", "values": {"sites": {"Zr": {"Vzz_1e21_V_per_m2": 5.19, "asymmetry": 0.0, "isotope": "91Zr", "quadrupole_coupling_size_MHz": 22.1, "highest_NQR_line_MHz": 6.63}, "Ti1": {"Vzz_1e21_V_per_m2": 1.26, "asymmetry": 0.0, "Vzz_axis": "along c", "isotope": "49Ti", "quadrupole_coupling_size_MHz": 7.54, "highest_NQR_line_MHz": 1.62}, "Ti2": {"Vzz_1e21_V_per_m2": 1.93, "asymmetry": 0.95, "Vzz_axis": "along c", "isotope": "49Ti", "quadrupole_coupling_size_MHz": 11.6, "highest_NQR_line_MHz": 2.24}}}, "structure": {"cell": {"a": 5.195, "c": 4.709}, "sites": [["Zr", "1a", 0, 0, 0], ["Ti", "2c", "1/3", "2/3", 0], ["Ti", "3g", 0.3534, 0, 0.5]], "relaxed_in": "r²SCAN", "starting_structure": "a calculated one from the Open Quantum Materials Database"}, "ground_state": {"method": "r²SCAN", "program": "dft", "energy_above_hull_meV_per_atom": 43, "magnetic_order": "none"}, "notes_on_the_results": {"notes": ["At Zr, a coarser mesh of k-points may change the gradient by up to a quarter, or by 0.04 × 10²¹ V/m² where it is small.", "Where the asymmetry is near 1, Vzz's sign and axis say little.", "The remaining notes are on the crystal's structure and ground state.", "Another structure of this formula, one from OQMD in space group C2/c, lies 16 meV per atom below the crystal."]}, "run_times": {"this_property": ["r²SCAN single point with electric field gradients, 2 runs (6 atoms): 26 s (2,016 k-points) and 46 s (4,352 k-points) on 4 vCPUs (AMD EPYC)."]}}